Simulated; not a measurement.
{"formula": "KFeO2", "space_group": "Pbca", "property": "band gap", "method": {"name": "HSE06, without phonons or spin–orbit coupling", "program": "dft", "known_error": "In our tests on 44 magnetic insulators of 3d metals, HSE06 missed the measured gap, mostly an edge of absorption, by 0.7 eV on average, and was usually too wide."}, "notes": ["Excitations within a partly filled d shell can absorb light far below this gap.", "Coordinates of k are in the reciprocal axes of the conventional cell.", "The remaining notes are on the crystal's structure and ground state.", "r²SCAN+U can choose the wrong magnetic order, or give one to a crystal that really has none."], "values": {"band_gap_eV": 4.73, "gap_type": "direct", "valence_top_at": "zone-boundary point k = (0.5, 0, 0)", "conduction_bottom_at": "zone-boundary point k = (0.5, 0, 0)", "least_direct_gap_eV": 4.73, "sizes_of_the_largest_moments_within_atomic_spheres_μB": {"Fe": 3.73}}, "measured": ["Measured: ordered moment 3.91 μB (for Fe, neutron powder diffraction)."], "structure": {"cell": {"a": 5.59, "b": 11.221, "c": 15.939}, "sites": [["K", "8c", 0.2037, 0.2336, 0.1831], ["K", "8c", 0.2411, 0.0141, 0.5603], ["Fe", "8c", 0.22, 0.2357, 0.4349], ["Fe", "8c", 0.265, 0.5091, 0.8104], ["O", "8c", 0.0567, 0.5219, 0.2136], ["O", "8c", 0.0689, 0.6974, 0.0127], ["O", "8c", 0.1441, 0.5922, 0.3982], ["O", "8c", 0.1734, 0.167, 0.8415]], "relaxed_in": "r²SCAN+U (U = 2.5 eV on Fe)", "starting_structure": "a measured one from the Crystallography Open Database"}, "ground_state": {"method": "r²SCAN+U", "program": "dft", "energy_above_hull_meV_per_atom": 0, "band_gap_eV": 3.64, "magnetic_order": "antiferromagnetic"}, "notes_on_the_results": {"notes": ["The conduction bands are as low at a point near k = (0.33, 0, 0), to within 0.01 eV."]}, "run_times": {"this_property": ["HSE06 single point with band energies (64 atoms, 6 k-points, bands at 3 k-points, spin-polarised): 3.6 min on 32 vCPUs (Intel Xeon)."]}}